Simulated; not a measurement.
{"formula": "Rh3Pt7", "space_group": "C2/m", "property": "relaxed structure and formation energy", "method": {"name": "r²SCAN", "program": "dft", "known_error": "On alloys and other crystals with few anions or none in our tests, it missed measured formation enthalpies by 0.05 eV per atom and volumes by 1.5% on average. Its competing phases and elements may have used any of our builds. Put on one zero, their energies agreed within 0.13 meV per atom in nine of ten, but about one magnetic run in fifty ended in another state."}, "notes": ["A learned potential took the relaxation's first steps, and DFT finished it. No distortion of lower symmetry was looked for, except any that an order of spins or orbitals brings, so the crystal may be unstable against one.", "The values with spin–orbit coupling rest on a further run, with no atom moved and the spins started along c. All the others leave it out.", "The hull is built from a list of measured and predicted phases of these elements, in the same method. Most of those were relaxed by a learned potential and then loosely by DFT, which in a few left the potential's cell as it was.", "In our tests the cohesive energies of 22 transition metals missed by 0.4 eV per atom on average, and a compound carries its elements' errors in proportion.", "The states at the Fermi level are averaged over about 0.1 eV.", "A label such as Rh1 counts that element's sites, in the structure's order.", "The formation energy is relative to fcc Rh and fcc Pt.", "Our list of phases has no other structure of this formula, so none was compared.", "The magnetic orders were compared without spin–orbit coupling, which is strong on Rh, and can change which is lowest.", "r²SCAN can give a metal moments that are too large, or that the real one lacks, and can choose the wrong order."], "values": {"formation_energy_eV_per_atom": -0.019, "energy_above_hull_meV_per_atom": 8, "cohesive_energy_eV_per_atom": 5.63, "band_gap_eV": 0.0, "states_at_fermi_level_per_eV_per_atom": 1.34, "unenhanced_sommerfeld_coefficient_mJ_per_K2_per_mol_of_atoms": 3.17, "density_g_per_cm3": 18.63, "volume_Å3_per_atom": 14.92, "magnetic_order": "ferromagnetic", "kind_of_order_is_decided_in_this_method": true, "net_moment_μB_per_formula_unit": 5.62, "formation_energy_with_spin_orbit_eV_per_atom": -0.023, "band_gap_with_spin_orbit_eV": 0.0, "states_at_fermi_level_with_spin_orbit_per_eV_per_atom": 1.45, "dimensions_of_bonding": 3, "is_polar": false, "nearest_neighbours_Å": {"Rh–Pt": 2.72, "Pt–Pt": 2.75}, "neighbours": {"Rh1": "12 Pt (6 at 2.76 and 6 at 2.77 Å) [cuboctahedron]", "Rh2": "10 Pt at 2.72 to 2.80 Å and 2 Rh at 2.72 Å [cuboctahedron]", "Pt1": "8 Pt (4 at 2.76 and 4 at 2.77 Å) and 4 Rh (2 at 2.77 and 2 at 2.80 Å) [cuboctahedron]", "Pt2": "7 Pt (2 at 2.75, 4 at 2.77 and 1 at 2.78 Å) and 5 Rh (3 at 2.75, 1 at 2.76 and 1 at 2.78 Å) [cuboctahedron]", "Pt3": "5 Rh (1 at 2.72, 2 at 2.76 and 2 at 2.77 Å) and 7 Pt at 2.75 to 2.78 Å [cuboctahedron]", "Pt4": "8 Pt (3 at 2.76, 3 at 2.77 and 2 at 2.78 Å) and 4 Rh (2 at 2.76 and 2 at 2.78 Å) [cuboctahedron]"}, "lowest_mixture_of_other_formulas": [{"formula": "RhPt2", "space_group": "Immm", "share_of_atoms": 0.6, "formation_energy_eV_per_atom": -0.028, "structure_is_from": "Alexandria"}, {"formula": "RhPt3", "space_group": "I4/mmm", "share_of_atoms": 0.4, "formation_energy_eV_per_atom": -0.025, "structure_is_from": "the Materials Project"}], "energy_above_that_mixture_meV_per_atom": 8}, "structure": {"cell": {"a": 14.11, "b": 3.898, "c": 5.53, "beta": 101.17}, "sites": [["Rh", "2a", 0, 0, 0], ["Rh", "4i", 0.2022, 0, 0.5992], ["Pt", "2c", 0, 0, 0.5], ["Pt", "4i", 0.1997, 0, 0.1007], ["Pt", "4i", 0.3986, 0, 0.6989], ["Pt", "4i", 0.4007, 0, 0.2009]], "relaxed_in": "r²SCAN", "before_relaxation": {"source": "a calculated one from the Alexandria database", "space_group": "C2/m", "cell": {"a": 14.19, "b": 3.91, "c": 5.595, "beta": 101.43}, "sites": [["Rh", "2a", 0, 0, 0], ["Rh", "4i", 0.201, 0, 0.5987], ["Pt", "2c", 0, 0, 0.5], ["Pt", "4i", 0.2, 0, 0.1021], ["Pt", "4i", 0.3991, 0, 0.6988], ["Pt", "4i", 0.3998, 0, 0.1994]]}}, "notes_on_the_results": {"notes": ["The relaxed crystal is itself among the listed phases, one from Alexandria."]}, "run_times": {"relaxation_and_ground_state": ["The learned potential PET-MAD, first guess at the structure, which DFT may not use (10 atoms): 16 s on 4 vCPUs (AMD EPYC).", "r²SCAN single point, 2 runs (10 atoms): 16 s (72 k-points, spin-polarised) and 20 s (360 k-points, light settings) on 4 vCPUs (AMD EPYC).", "r²SCAN single point, 56 runs: from 9 s (10 atoms, 360 k-points, spin-polarised, light settings) to 58 s (20 atoms, 192 k-points, spin-polarised, light settings) on 16 vCPUs (AMD EPYC), summing to 24 min.", "r²SCAN relaxation, 3 runs (10 atoms): from 14 s (288 k-points, 5 steps) to 26 s (280 k-points, spin-polarised, 5 steps) on 16 vCPUs (AMD EPYC), summing to 61 s.", "r²SCAN single point with band energies (10 atoms, 648 k-points, bands at 431 k-points, spin-polarised): 46 s on 16 vCPUs (AMD EPYC).", "r²SCAN single point with density of states (10 atoms, 144 k-points, 1,152-point k-mesh for the density of states, spin-polarised): 15 s on 16 vCPUs (AMD EPYC).", "r²SCAN+SOC single point with density of states (10 atoms, 144 k-points, 1,152-point k-mesh for the density of states): 69 s on 16 vCPUs (AMD EPYC).", "Together these used 7.2 vCPU-hours."]}}